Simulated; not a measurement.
{"subject": "A step of wet etching: the Si–C bond of Si(OH)₃–C₆H₅, attacked in water by F⁻, with 3 further water molecules", "context": "The cluster is a free molecule that stands for one site of a low-k film, as made or after a plasma, with no lattice to hold it. The etchant is met in ammonium fluoride and buffered HF. Clusters and etchants are crossed systematically, so this needn't be a workable etch, and one step's rate isn't a film's etch rate.", "cluster_smiles": "O[Si:1](O)(O)[c:2]1ccccc1", "etchant_smiles": "[F-:3]", "numbered_atoms": "1 is the centre, 2 leaves it, and 3 or an atom like it attacks. Protons on N, O, S and halogens are free to move, so the names are of the starting forms.", "total_charge": -1, "method": {"search": "A learned potential (OrbMol-v2), with a correction for the solvent that we fitted to DFT, searched at random for the complexes, intermediates and saddles, with protons passing directly or by way of the other molecules. It kept only paths on which the named etchant breaks the named bond, though a water may bind the centre too, and which leave the cluster's other bonds whole. So an attack by another of the molecules, on another bond or on a capping group may be faster. Most of that search ran on a quicker network that we taught to copy the potential, which then refined the lowest. All structures are closed shells, so no path by way of radicals, or of the solid's own electrons and holes, was searched.", "structures_and_vibrations": "B3LYP-D4 in PySCF, in a C-PCM continuum of water with SMD's radii (but at least 2 Å for metals), then converged the lowest candidates, followed each saddle downhill to both its ends by relaxations in short steps, and gave the vibrations, by differences of its forces. Its basis is def2-SVP on H to F, and def2-TZVP on heavier atoms without the main groups' f functions, with diffuse functions on N, chalcogens and halogens. Every structure, vibration and energy here is from DFT or beyond. ", "energies": "Final energies are single points by PySCF, in the def2-TZVPD basis with density fitting, in SMD's continuum of water at 25 °C, with SMD18's radii for Br and I and at least 2 Å for each metal. Elements past Kr have def2's scalar-relativistic core potentials, and there is no other relativity, no spin–orbit coupling and no counterpoise correction. The second continuum is C-PCM, with 1.2 times the van der Waals radii (1.32 Å for H, and at least 2.4 Å for metals) and no surface tensions. The values in a vacuum are on the same structures. There most ions with two or more negative charges don't bind their last electrons, which only the basis holds in. CCSD(T) is a composite estimate of its basis limit in a vacuum, with ωB97M-V's solvation energy added: Hartree–Fock in quadruple zeta, MP2's correlation extrapolated from triple and quadruple zeta (both by PySCF), and Psi4's DLPNO-CCSD(T) less its local MP2 in triple zeta, with its normal cut-offs, but for a tight one on pairs and looser ones on triples. The bases are jun-cc-pV(n+d)Z for H, B to F and Al to Cl, cc-pwCVnZ for the d block, and aug-cc-pwCVnZ less its highest diffuse shell for the heavier p block, with core potentials from Cu on. The d block's outer cores and the heavier p block's d shells are correlated, and other cores are frozen. On 14 small reactions of ours, the local approximation was 0.014 eV (0.6% of their mean size) from canonical CCSD(T) on average, and at most 0.04 eV (3%), and bound every complex a little too weakly.", "charges_and_bond_orders": "Charges, Wiberg's bond orders (both in intrinsic atomic orbitals) and frontier levels are ωB97M-V's in SMD. Atoms are numbered by their lines in that point's own structure, and angles are in degrees.", "free_energies": "A free energy adds to each method's energy the zero-point and thermal terms of a rigid rotor and harmonic oscillator, with Grimme's free-rotor entropy for soft modes, at 1 mol/L. Each state is the lowest arrangement that was found for it, with no symmetry number or entropy of conformers, so values are for one bond. Changes of conformer and of hydrogen bonds, the moves of protons away from an intermediate's centre or within the reactants' and products' complexes, and a metal's uptake of water are all taken to be fast.", "barriers_and_rates": "The barrier is the largest rise in free energy along the path, from the separate reactants, their complex, or any intermediate that is reached before that rise's top. B3LYP-D4, with estimated thermal terms, judges which minima off the path are so reached. But where such a minimum seemed deep enough to raise the barrier, and its way in lay within about 30 kJ/mol of that top, ωB97M-V at 25 °C settles it for all methods. Every method's barrier is along the path that is lowest by ωB97M-V, which needn't be its own lowest. Rates are Eyring's, with no tunnelling or recrossing. The continuum is that of pure water at 25 °C at every temperature, which is a rough stand-in for a hot or concentrated bath, and its own entropy is counted in the energy. Bringing molecules together costs a gas's entropy here, so a barrier from the separate reactants probably grows too fast with temperature, by roughly 15 kJ/mol in 100 K, and these rates give no reliable activation energy."}, "known_errors": "These calculations missed their check against measurements, in every method. On 31 measured rates of molecules in water, ωB97M-V's barriers are 13 kJ/mol (17%) off on average, which is over a hundredfold in rate. It orders 49 of 53 clearly different pairs of molecules' rates rightly, but its differences are about as far off as the measured ones are large. Against 19 etch rates of Si, Ge and their compounds, each taken as one site's barrier, it's 27 kJ/mol (30%) off, and orders only 16 of 21 clear pairs rightly, so it doesn't predict selectivities. Its 22 activation energies are 30 kJ/mol (51%) too low on average. No molecule tested an oxidation, fluoride's attack on Si, or any bond of Si or Ge but Si–O, and nothing tested HfO₂, ZrO₂, a low-k film or any III–V compound but AlN. In our own tests, three new searches in place of the one, with an earlier and less thorough way of following them up, moved 102 barriers by 4 kJ/mol (6%) on average, 13 of them by over 10, and by at most 26. Converging and vibrating the structures again in a triple-zeta basis on every atom moved 21 smaller cases' barriers by 1.2 kJ/mol (1.4%) on average, and by at most 4. The forces leave out the grid's response. Adding it, on a finer grid, moved 34 structures' free energies by 0.3 kJ/mol on average (0.4% of a typical barrier), and by at most 3.", "separate_reactants": {"about": "The zero of every level is the cluster alone at 1 mol/L, and the etchant together with its waters at 1 mol/L, each in the continuum.", "cluster": {"centre": "Si2", "centre's_charge": 1.85, "centre's_neighbours": [{"atoms": "Si2–C5", "group": "C(C)(C), which leaves", "length_ang": 1.85, "bond_order": 0.75, "charge": -0.47}, {"atoms": "Si2–O1", "group": "OH", "length_ang": 1.647, "bond_order": 0.75, "charge": -0.91, "hydrogen_bonds_accepted": 0, "angle_from_the_leaving_atom": 113}, {"atoms": "Si2–O3", "group": "OH", "length_ang": 1.644, "bond_order": 0.76, "charge": -0.91, "hydrogen_bonds_accepted": 0, "angle_from_the_leaving_atom": 106}, {"atoms": "Si2–O4", "group": "OH", "length_ang": 1.646, "bond_order": 0.75, "charge": -0.91, "hydrogen_bonds_accepted": 0, "angle_from_the_leaving_atom": 113}], "highest_filled_eV": -9.452, "lowest_empty_eV": 0.695, "imaginary_modes_counted_as_real_per_cm": ["17i"]}, "etchant_with_its_waters": {"molecules": "F⁻ + 3 H₂O", "highest_filled_eV": -11.043, "imaginary_modes_counted_as_real_per_cm": ["44i"]}}, "mechanism": "associative: the centre takes a new group, and the bond breaks afterwards", "lowest_path_found": [{"point": "the reactants' complex", "molecules": "SiC₆H₈O₃ + F⁻ + 3 H₂O", "free_energy_at_25_C_kJ_per_mol": {"ωB97M-V": 17.3, "PBE0-D3(BJ)": 13.9, "r²SCAN-D4": 8.6, "LC-ωPBE-D3(BJ)": 23.6, "ωB97M-V in C-PCM": 8.6}, "energy_without_thermal_terms_by_ωB97M-V_kJ_per_mol": -62.9, "centre": "Si2", "centre's_charge": 1.8, "centre's_neighbours": [{"atoms": "Si2–C5", "group": "C(C)(C), which leaves", "length_ang": 1.853, "bond_order": 0.77, "charge": -0.44}, {"atoms": "Si2–O1", "group": "OH", "length_ang": 1.653, "bond_order": 0.75, "charge": -0.94, "hydrogen_bonds_accepted": 0, "angle_from_the_leaving_atom": 109}, {"atoms": "Si2–O3", "group": "OH", "length_ang": 1.649, "bond_order": 0.76, "charge": -0.95, "hydrogen_bonds_accepted": 0, "angle_from_the_leaving_atom": 108}, {"atoms": "Si2–O4", "group": "OH", "length_ang": 1.639, "bond_order": 0.78, "charge": -0.95, "hydrogen_bonds_accepted": 0, "angle_from_the_leaving_atom": 109}]}, {"point": "saddle 1", "what": "Between the two ends of its descents, Si2–F11 forms.", "unstable_mode_per_cm": "167i", "that_mode_mostly_changes": ["Si2–F11"], "free_energy_at_25_C_kJ_per_mol": {"ωB97M-V": 46.7, "PBE0-D3(BJ)": 53.5, "r²SCAN-D4": 47.1, "LC-ωPBE-D3(BJ)": 53.4, "ωB97M-V in C-PCM": 46.9}, "energy_without_thermal_terms_by_ωB97M-V_kJ_per_mol": -27.8, "centre": "Si2", "centre's_charge": 1.81, "centre's_neighbours": [{"atoms": "Si2–C5", "group": "C(C)(C), which leaves", "length_ang": 1.857, "bond_order": 0.73, "charge": -0.43}, {"atoms": "Si2–O1", "group": "OH", "length_ang": 1.691, "bond_order": 0.66, "charge": -0.89, "hydrogen_bonds_accepted": 1, "angle_from_the_leaving_atom": 100}, {"atoms": "Si2–O3", "group": "OH", "length_ang": 1.657, "bond_order": 0.75, "charge": -0.92, "hydrogen_bonds_accepted": 0, "angle_from_the_leaving_atom": 118}, {"atoms": "Si2–O4", "group": "OH", "length_ang": 1.665, "bond_order": 0.71, "charge": -0.89, "hydrogen_bonds_accepted": 1, "angle_from_the_leaving_atom": 117}, {"atoms": "Si2–F11", "group": "F", "length_ang": 2.284, "bond_order": 0.19, "charge": -0.72, "hydrogen_bonds_accepted": 1, "angle_from_the_leaving_atom": 84}]}, {"point": "intermediate 1", "what": "an adduct", "molecules": "SiC₆H₈O₃F⁻ + 3 H₂O", "free_energy_at_25_C_kJ_per_mol": {"ωB97M-V": 32.7, "PBE0-D3(BJ)": 38.6, "r²SCAN-D4": 31.5, "LC-ωPBE-D3(BJ)": 40.3, "ωB97M-V in C-PCM": 29.7}, "energy_without_thermal_terms_by_ωB97M-V_kJ_per_mol": -48.5, "centre": "Si2", "centre's_charge": 1.81, "centre's_neighbours": [{"atoms": "Si2–C5", "group": "C(C)(C), which leaves", "length_ang": 1.885, "bond_order": 0.69, "charge": -0.42}, {"atoms": "Si2–O1", "group": "OH", "length_ang": 1.701, "bond_order": 0.67, "charge": -0.89, "hydrogen_bonds_accepted": 1, "angle_from_the_leaving_atom": 119}, {"atoms": "Si2–O3", "group": "OH", "length_ang": 1.692, "bond_order": 0.7, "charge": -0.92, "hydrogen_bonds_accepted": 0, "angle_from_the_leaving_atom": 121}, {"atoms": "Si2–O4", "group": "OH", "length_ang": 1.762, "bond_order": 0.55, "charge": -0.9, "hydrogen_bonds_accepted": 1, "angle_from_the_leaving_atom": 92}, {"atoms": "Si2–F11", "group": "F", "length_ang": 1.787, "bond_order": 0.44, "charge": -0.68, "hydrogen_bonds_accepted": 0, "angle_from_the_leaving_atom": 90}]}, {"point": "saddle 2", "what": "Between the two ends of its descents, Si2–C5 breaks, H15 moves from O1 to O14 and H28 moves from O14 to C5.", "unstable_mode_per_cm": "316i", "that_mode_mostly_changes": ["C5–H28", "O14–H28", "Si2–C5"], "free_energy_at_25_C_kJ_per_mol": {"ωB97M-V": 135.9, "PBE0-D3(BJ)": 133.4, "r²SCAN-D4": 119.9, "LC-ωPBE-D3(BJ)": 150.2, "ωB97M-V in C-PCM": 127.8}, "energy_without_thermal_terms_by_ωB97M-V_kJ_per_mol": 70.1, "centre": "Si2", "centre's_charge": 1.92, "centre's_neighbours": [{"atoms": "Si2–C5", "group": "C(C)(C), which leaves", "length_ang": 2.653, "bond_order": 0.2, "charge": -0.45}, {"atoms": "Si2–O1", "group": "OH", "length_ang": 1.637, "bond_order": 0.77, "charge": -0.93, "hydrogen_bonds_accepted": 0, "angle_from_the_leaving_atom": 89}, {"atoms": "Si2–O3", "group": "OH", "length_ang": 1.649, "bond_order": 0.74, "charge": -0.9, "hydrogen_bonds_accepted": 0, "angle_from_the_leaving_atom": 79}, {"atoms": "Si2–O4", "group": "OH", "length_ang": 1.656, "bond_order": 0.71, "charge": -0.88, "hydrogen_bonds_accepted": 1, "angle_from_the_leaving_atom": 84}, {"atoms": "Si2–F11", "group": "F", "length_ang": 1.647, "bond_order": 0.56, "charge": -0.63, "hydrogen_bonds_accepted": 0, "angle_from_the_leaving_atom": 173}], "other_changing_bonds": [{"atoms": "C5–H28", "length_ang": 1.595, "bond_order": 0.27}, {"atoms": "O14–H28", "length_ang": 1.087, "bond_order": 0.57}]}, {"point": "the products' complex", "molecules": "C₆H₆ + SiH₂O₃F⁻ + 3 H₂O", "free_energy_at_25_C_kJ_per_mol": {"ωB97M-V": -70.0, "PBE0-D3(BJ)": -65.3, "r²SCAN-D4": -78.9, "LC-ωPBE-D3(BJ)": -60.4, "ωB97M-V in C-PCM": -65.9}, "energy_without_thermal_terms_by_ωB97M-V_kJ_per_mol": -142.1, "centre": "Si2", "centre's_charge": 1.92, "centre's_neighbours": [{"atoms": "Si2–C5", "group": "CH(C)(C), which leaves", "length_ang": 3.892, "bond_order": 0, "charge": -0.18}, {"atoms": "Si2–O1", "group": "O", "length_ang": 1.576, "bond_order": 0.99, "charge": -1.09, "hydrogen_bonds_accepted": 2}, {"atoms": "Si2–O3", "group": "OH", "length_ang": 1.654, "bond_order": 0.71, "charge": -0.92, "hydrogen_bonds_accepted": 0}, {"atoms": "Si2–O4", "group": "OH", "length_ang": 1.64, "bond_order": 0.74, "charge": -0.95, "hydrogen_bonds_accepted": 0}, {"atoms": "Si2–F11", "group": "F", "length_ang": 1.635, "bond_order": 0.57, "charge": -0.61, "hydrogen_bonds_accepted": 0}], "imaginary_modes_counted_as_real_per_cm": ["30i"]}], "barrier": {"at_25_C_kJ_per_mol": {"ωB97M-V": 135.9, "PBE0-D3(BJ)": 133.4, "r²SCAN-D4": 119.9, "LC-ωPBE-D3(BJ)": 150.2, "ωB97M-V in C-PCM": 127.8}, "range_over_the_methods_kJ_per_mol": 30.3, "that_range_as_percent_of_ωB97M-V's_barrier": 22, "by_ωB97M-V_it_runs": "from the separate reactants to saddle 2", "its_parts_by_ωB97M-V_kJ_per_mol": {"energy_in_a_vacuum": -10.4, "the_continuum": 80.5, "zero_point_energy": 5.6, "thermal_enthalpy": -5.0, "minus_T_times_entropy": 65.2}, "the_same_rise_by_the_structures'_B3LYP-D4_kJ_per_mol": 157.6}, "rates": [{"celsius": 25, "barrier_by_ωB97M-V_kJ_per_mol": 135.9, "log10_of_the_rate_per_second_with_1_mol_per_L_of_etchant": {"ωB97M-V": -11.0, "PBE0-D3(BJ)": -10.6, "r²SCAN-D4": -8.2, "LC-ωPBE-D3(BJ)": -13.5, "ωB97M-V in C-PCM": -9.6}, "log10_of_the_dilute_rate_constant_from_the_separate_reactants_by_ωB97M-V_L_per_mol_s": -11.0}, {"celsius": 80, "barrier_by_ωB97M-V_kJ_per_mol": 147.7, "log10_of_the_rate_per_second_with_1_mol_per_L_of_etchant": {"ωB97M-V": -9.0, "PBE0-D3(BJ)": -8.6, "r²SCAN-D4": -6.6, "LC-ωPBE-D3(BJ)": -11.1, "ωB97M-V in C-PCM": -7.8}}], "net_reaction": {"about": "That bond's reaction with the neutral reagent, between separate molecules in the continuum with no explicit water, each at 1 mol/L but for water, which is pure. Against eight measured equilibria, ωB97M-V's net reactions are 28 kJ/mol (109%) too favourable for the four in which HF replaces a borate's OH, and 6 (47%) off on average for the rest. Against the NBS tables (Wagman et al., J. Phys. Chem. Ref. Data 11, Suppl. 2, 1982), ωB97M-V in SMD hydrates a lone HF 14 kJ/mol (43%) too weakly, and a water 4 kJ/mol (16%) too strongly, which by itself makes the side with HF too high.", "smiles": "F + O[Si](O)(O)c1ccccc1 >> O[Si](O)(O)F + c1ccccc1", "free_energy_at_25_C_kJ_per_mol": {"ωB97M-V": -144.7, "PBE0-D3(BJ)": -136.5, "r²SCAN-D4": -148.8, "LC-ωPBE-D3(BJ)": -138.0, "CCSD(T)": -144.8, "ωB97M-V in C-PCM": -145.5}, "energy_without_thermal_terms_by_ωB97M-V_kJ_per_mol": -137.4}, "other_saddles_or_held_points": {"about": "These are the structures' own B3LYP-D4 energies, with no thermal terms, above the reactants' complex. None is on the paths above.", "list": [{"between": ["the products' complex", "an intermediate with the bond broken and nothing in its place"], "is_a_saddle": true, "energy_kJ_per_mol": 131.3, "changing_bonds_ang": ["Si–F 2.96", "F–H 1.01", "O–H 1.43"]}, {"between": ["the products' complex", "an intermediate with the bond broken and nothing in its place"], "is_a_saddle": true, "energy_kJ_per_mol": 141.6, "changing_bonds_ang": ["Si–F 3.22"]}, {"between": ["the reactants' complex", "an intermediate with the bond whole"], "is_a_saddle": true, "energy_kJ_per_mol": 164.6, "changing_bonds_ang": ["C–H 1.29", "F–H 1.46", "O–H 1.39", "O–H 1.03"]}]}, "starts_in_the_search": 5559, "series": ["Si(OH)₃ bound to an organic group, in which what changes is the group that leaves", "Si(OH)₃–C₆H₅ with each etchant"], "structures_ang": {"the separate cluster": ["O -1.765 0.287 -2.382", "Si -1.561 -0.542 -0.974", "O -2.835 -0.345 0.047", "O -1.460 -2.078 -1.557", "C -0.055 -0.024 -0.033", "C -0.125 0.541 1.256", "C 1.036 0.928 1.933", "C 2.288 0.757 1.332", "C 2.377 0.198 0.052", "C 1.216 -0.189 -0.623", "H -1.804 1.254 -2.338", "H -3.729 -0.534 -0.276", "H -1.303 -2.795 -0.925", "H -1.095 0.679 1.738", "H 0.964 1.365 2.932", "H 3.195 1.060 1.861", "H 3.353 0.062 -0.420", "H 1.304 -0.625 -1.622"], "the reactants' complex": ["O 0.678 0.049 1.634", "Si -0.038 0.046 0.144", "O 0.590 1.268 -0.768", "O 0.156 -1.412 -0.578", "C -1.849 0.378 0.353", "C -2.297 1.663 0.725", "C -3.657 1.928 0.907", "C -4.599 0.910 0.717", "C -4.176 -0.370 0.345", "C -2.813 -0.632 0.167", "F 2.532 -2.374 -0.556", "O 3.313 1.178 -0.858", "O 3.467 -1.009 -2.557", "O 3.282 -0.702 1.245", "H 1.636 -0.197 1.652", "H 1.581 1.310 -0.828", "H 1.074 -1.824 -0.580", "H -1.575 2.470 0.875", "H -3.984 2.930 1.196", "H -5.664 1.116 0.857", "H -4.908 -1.167 0.194", "H -2.496 -1.637 -0.123", "H 3.419 0.490 -1.558", "H 3.469 0.673 -0.031", "H 3.098 -1.589 -1.831", "H 2.781 -0.992 -3.240", "H 3.086 -1.440 0.594", "H 3.893 -1.063 1.903"], "saddle 1": ["O -0.315 2.419 -0.691", "Si -0.307 0.886 -1.404", "O 0.604 1.209 -2.749", "O -1.945 0.673 -1.616", "C 0.485 -0.089 -0.036", "C 1.885 -0.102 0.115", "C 2.492 -0.822 1.149", "C 1.706 -1.539 2.058", "C 0.313 -1.532 1.927", "C -0.290 -0.815 0.888", "F -0.382 -1.123 -2.487", "O 1.217 -2.977 -1.641", "O -1.224 2.437 1.911", "O -3.520 1.301 0.653", "H -0.830 2.471 1.006", "H 0.659 0.410 -3.300", "H -2.104 -0.181 -2.055", "H 2.515 0.452 -0.587", "H 3.581 -0.823 1.247", "H 2.178 -2.101 2.869", "H -0.306 -2.089 2.635", "H -1.379 -0.825 0.797", "H 0.602 -2.256 -1.956", "H 1.691 -2.573 -0.899", "H -2.806 1.697 1.197", "H -0.761 1.703 2.345", "H -3.054 1.046 -0.171", "H -0.703 3.143 -1.205"], "intermediate 1": ["O 2.247 -1.053 1.360", "Si 0.614 -1.505 1.217", "O 0.139 -3.080 1.612", "O 0.863 -1.981 -0.461", "C -0.644 -0.193 0.720", "C -1.762 -0.508 -0.076", "C -2.679 0.473 -0.470", "C -2.489 1.805 -0.086", "C -1.385 2.143 0.706", "C -0.483 1.152 1.109", "F 0.409 -1.067 2.937", "O 3.205 0.915 -0.377", "O 0.966 1.842 -1.837", "O 0.374 -0.672 -2.716", "H 2.467 -0.752 2.254", "H -0.057 -3.174 2.556", "H 1.484 -2.712 -0.583", "H -1.922 -1.539 -0.401", "H -3.542 0.198 -1.083", "H -3.198 2.575 -0.400", "H -1.229 3.181 1.013", "H 0.370 1.437 1.731", "H 2.427 1.254 -0.872", "H 2.847 0.213 0.211", "H 0.701 0.955 -2.193", "H 0.319 2.019 -1.135", "H 0.537 -1.174 -1.865", "H -0.578 -0.754 -2.872"], "saddle 2": ["O -2.078 0.444 -1.234", "Si -1.231 -0.952 -1.361", "O -0.129 -1.107 -2.577", "O -1.106 -1.911 -0.018", "C 0.871 0.285 -0.316", "C 1.386 1.267 -1.196", "C 2.754 1.404 -1.469", "C 3.675 0.552 -0.849", "C 3.213 -0.423 0.044", "C 1.840 -0.542 0.297", "F -2.396 -1.854 -2.099", "O -2.595 0.395 3.049", "O -3.328 -1.982 1.763", "O -1.112 1.450 1.049", "H -1.836 1.021 -0.471", "H 0.696 -0.620 -2.424", "H -0.420 -1.638 0.608", "H 0.691 1.955 -1.696", "H 3.105 2.175 -2.163", "H 4.745 0.649 -1.055", "H 3.926 -1.089 0.541", "H 1.530 -1.319 1.010", "H -2.041 0.818 2.340", "H -3.351 0.991 3.163", "H -2.606 -2.045 1.106", "H -3.122 -1.150 2.248", "H -0.748 2.339 1.172", "H -0.335 0.887 0.537"], "the products' complex": ["O -0.629 1.452 1.428", "Si 0.777 0.906 1.885", "O 2.035 1.172 0.845", "O 0.816 -0.668 2.343", "C -0.299 -1.367 -1.086", "C -0.600 -0.202 -1.801", "C 0.421 0.511 -2.439", "C 1.745 0.062 -2.358", "C 2.045 -1.105 -1.643", "C 1.022 -1.820 -1.007", "F 1.332 1.734 3.181", "O -2.777 0.024 1.146", "O -0.771 3.300 -0.456", "O -1.522 -2.052 2.345", "H -1.942 0.594 1.225", "H 1.985 0.730 -0.018", "H -0.037 -1.172 2.375", "H -1.632 0.152 -1.857", "H 0.186 1.420 -3.000", "H 2.544 0.619 -2.854", "H 3.078 -1.456 -1.579", "H 1.256 -2.728 -0.447", "H -2.879 -0.144 0.198", "H -1.097 -1.921 -0.585", "H -0.375 2.891 -1.239", "H -0.701 2.595 0.255", "H -2.088 -1.358 1.912", "H -1.895 -2.166 3.232"]}, "run_times": ["search by a learned potential (OrbMol-v2) plus a model of solvation (28 atoms): 735 s on 32 vCPUs (AMD EPYC).", "convergence of saddles, with the descents to their ends, by B3LYP-D4 in C-PCM water, in PySCF, 11 runs (28 atoms): 139 to 1,892 s each on 8 vCPUs (AMD EPYC, Intel Xeon).", "relaxation of the lowest candidates by B3LYP-D4 in C-PCM water, in PySCF, 3 runs (28 atoms): 458 to 700 s each on 8 vCPUs (AMD EPYC, Intel Xeon).", "vibrations by B3LYP-D4 in C-PCM water, in PySCF, 6 runs (18 to 28 atoms): 297 to 957 s each on 16 vCPUs (AMD EPYC).", "search by a learned potential (OrbMol-v2) plus a model of solvation, 3 runs (10 to 18 atoms): 26 to 216 s each on 16 vCPUs (AMD EPYC, Intel Xeon).", "relaxation of the lowest candidates by B3LYP-D4 in C-PCM water, in PySCF, 5 runs (2 to 18 atoms): 12 to 396 s each on 4 vCPUs (AMD EPYC, Intel Xeon).", "vibrations by B3LYP-D4 in C-PCM water, in PySCF, 4 runs (2 to 12 atoms): 7 to 130 s each on 4 vCPUs (AMD EPYC, Intel Xeon).", "search by a learned potential (OrbMol-v2) plus a model of solvation, 2 runs (2 to 8 atoms): 11 to 142 s each on 4 vCPUs (AMD EPYC).", "def2-TZVPD single points in PySCF, in four functionals in SMD water, and in ωB97M-V also in C-PCM and a vacuum, 5 runs (28 atoms): 559 to 728 s each on 8 vCPUs (AMD EPYC, Intel Xeon).", "def2-TZVPD single points in PySCF, in four functionals in SMD water, and in ωB97M-V also in C-PCM and a vacuum, 5 runs (2 to 18 atoms): 11 to 479 s each on 4 vCPUs (AMD EPYC, Intel Xeon)."]}